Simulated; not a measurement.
{"material": "amorphous SiO₂/largely crystalline HfO₂ with an oxide layer of 75% La and 25% Sn", "family": "dipole layers between amorphous silica and largely crystalline hafnia", "design": {"dopant": "Sn", "codopant": "La", "share": 75}, "added_cations_1e14_per_cm2": {"La": 5.44, "Sn": 1.81}, "method": "Learned potentials made this structure. NEP89 quenched the two films, and PET-MAD relaxed them, and then, with every mass set to 25 u, melted the middle of the stack at 5000 K, held it at 3200 K for 4.5 ps, cooled it to 1400 K in 9 ps and then to 100 K, and relaxed it. r²SCAN at 500 eV (PAW, Γ point, dipole correction) then relaxed it for up to 12 steps, towards 0.12 eV/Å. Atoms tagged 0 stayed where the potentials put them, and those tagged 2 moved as one body. The undoped stacks' and crystalline oxides' values were calculated beforehand in the DFT code, with the same PAW files. A threshold shift is the vacuum step of a blank, which is the same stack with a layer of HfO₂, less this stack's.", "check_against_measurements": "This method missed its check: for six elements, differences between mean shifts were 0.32 V off, where 0.25 was allowed and predicting no change gives 0.44. That supports a large change's direction, and not its size. The other quantities are unchecked. No measured shift was compared for Sn.", "limits": "There is no silicon channel, gate metal or fixed charge, and the layer was put at the interface by hand. The potentials have no explicit long-range electrostatics. PET-MAD's energies favour large dipoles more than r²SCAN's do, so it probably exaggerates differences between layers. The slab's free faces can set its gap. The melt's height is fixed by an assumed volume for each oxide, which the added thickness mostly repeats.", "note": "This is one small glass. Its step scatters from glass to glass by 0.6 to 1.2 V, depending on the layer, so only the mean of many is a prediction. A state's shares are as the DFT code divides it among the atoms, and another division would give other shares.", "zero_of_the_shifts": "The blank only adds HfO₂ to HfO₂, which should shift nothing, yet its vacuum step lies 0.26 ± 0.05 V from that of the stack with no layer, for an unknown cause. So the zero of these shifts is unsure by about that much, and those from the blank were mostly more negative than the measured ones.", "threshold_shift_of_all_cells_V": {"mean": -0.511, "standard_error": 0.065, "cells": 123, "mean_from_the_stack_with_no_layer": -0.237}, "r2SCAN": {"vacuum_step_hafnia_less_silica_eV": -0.527, "slab_gap_eV": 2.76, "highest_filled_state_shares": {"O": 0.95, "Si": 0.0, "Hf": 0.04, "Sn": 0.0, "La": 0.01}, "lowest_empty_state_shares": {"O": 0.56, "Si": 0.02, "Hf": 0.02, "Sn": 0.37, "La": 0.02}, "threshold_shift_V": -0.856, "largest_force_left_eV_per_angstrom": 0.07, "dopants": {"La": {"effective_coordination_number": 5.58, "oxygen_bond_angstrom": 2.401, "share_of_its_oxygens_on_Si": 0.32, "share_of_its_oxygens_on_Hf": 0.65}, "Sn": {"effective_coordination_number": 4.32, "oxygen_bond_angstrom": 1.995, "share_of_its_oxygens_on_Si": 0.33, "share_of_its_oxygens_on_Hf": 0.67}}, "Si_O_Si_bridges": 43, "oxygens_on_one_Si": 10, "O_O_bonds": 0}, "structure_from_the_learned_potentials": {"cell_angstrom": [10.5, 10.5, 30.0], "elements": "O O O O O O O O Si O Si O O O Si O Si O O Si O Si O O Si Si Si O O O Si O O O Si O Si O O O Si O O O O O O O O Si Si Si Si O Si O O O O Si O O Si O Si O Si O O O Si Si Hf O O Hf Hf O O O O Hf O O O O O Hf O Hf O O O O Hf O O Hf O Hf O Hf O O O O O O Hf O O O O Hf Hf Hf O Hf O O Hf O O O Hf O Hf O O O Hf Hf O O Hf O Hf O O O Hf O Hf O Sn La O O La O La O O La O O La O O La O Sn O O O", "tags": "001010101101101100101000000111100101010101101000101000101111001110101011212122221212212111121121211212122211222212112122112122122122112111121211111111111111111111111", "positions_angstrom": [[5.346, 7.885, 5.8], [6.791, 5.822, 6.201], [6.739, 10.162, 10.727], [0.037, 2.566, 7.016], [7.099, 6.122, 14.849], [3.437, 4.273, 8.435], [8.321, 3.628, 12.224], [1.665, 0.792, 6.048], [2.384, 8.44, 10.544], [7.363, 2.04, 10.369], [1.586, 2.216, 6.81], [7.155, 4.689, 10.176], [9.982, 9.976, 12.624], [2.336, 8.826, 7.547], [7.772, 0.562, 9.845], [1.761, 3.439, 10.246], [7.77, 0.373, 6.649], [4.191, 5.452, 6.177], [5.652, 3.382, 11.928], [1.474, 7.513, 8.023], [5.238, 8.74, 12.6], [8.383, 5.905, 6.47], [7.542, 0.557, 8.245], [5.347, 9.317, 7.997], [9.937, 8.491, 6.26], [5.214, 8.133, 9.111], [2.143, 9.734, 6.186], [0.546, 3.854, 12.476], [2.618, 8.079, 12.106], [3.85, 8.657, 9.909], [0.084, 0.019, 11.227], [5.153, 6.782, 8.196], [8.458, 3.424, 8.336], [3.04, 2.755, 12.4], [2.932, 2.97, 9.25], [1.274, 9.643, 10.559], [5.375, 6.476, 6.599], [7.317, 10.25, 13.316], [8.534, 5.994, 8.096], [8.202, 8.101, 12.235], [9.028, 3.075, 6.838], [5.005, 0.857, 12.289], [9.675, 4.904, 10.361], [8.937, 9.77, 6.35], [9.442, 5.82, 12.955], [9.098, 7.178, 5.724], [3.725, 9.862, 5.745], [1.899, 6.135, 7.243], [9.337, 0.25, 10.192], [8.52, 4.809, 9.206], [6.086, 10.115, 12.223], [2.922, 4.879, 7.004], [5.168, 9.394, 6.368], [10.449, 7.977, 7.715], [6.161, 6.041, 16.162], [0.84, 8.941, 5.481], [6.244, 7.643, 10.228], [0.813, 1.41, 11.628], [4.131, 7.771, 20.622], [1.53, 2.825, 11.717], [6.382, 10.398, 5.935], [2.355, 1.893, 8.197], [8.669, 9.23, 13.241], [4.116, 2.248, 10.113], [7.111, 3.368, 11.177], [8.192, 1.866, 6.141], [3.832, 8.012, 13.188], [2.261, 3.598, 6.213], [1.696, 7.286, 9.614], [8.988, 4.465, 5.986], [9.662, 4.585, 11.991], [4.454, 2.258, 11.704], [3.957, 2.546, 24.093], [9.474, 6.417, 18.631], [2.668, 4.299, 24.463], [2.622, 6.245, 17.068], [1.292, 4.298, 22.994], [0.169, 9.548, 22.697], [7.949, 6.041, 22.503], [7.944, 9.543, 22.502], [4.005, 0.914, 16.688], [3.954, 9.546, 24.094], [9.558, 9.598, 18.472], [5.422, 6.047, 22.696], [5.108, 7.796, 24.515], [6.684, 4.106, 20.89], [2.696, 9.546, 22.511], [2.774, 2.472, 16.907], [9.054, 8.682, 14.731], [5.549, 4.386, 19.171], [4.106, 4.349, 20.614], [7.914, 7.795, 24.455], [6.862, 0.819, 20.799], [4.3, 6.372, 13.133], [1.291, 7.799, 22.995], [6.824, 7.898, 20.843], [2.663, 0.796, 24.465], [2.981, 9.528, 20.37], [1.552, 7.858, 20.827], [3.959, 6.046, 24.091], [9.392, 0.796, 20.515], [6.543, 4.298, 22.988], [4.126, 2.921, 18.515], [10.354, 7.799, 24.519], [5.11, 4.297, 24.516], [2.666, 7.799, 24.467], [1.648, 2.406, 18.853], [1.6, 4.304, 20.839], [9.202, 9.546, 24.086], [2.699, 6.05, 22.51], [0.172, 2.548, 22.697], [5.418, 9.548, 22.698], [6.87, 2.811, 18.773], [9.204, 2.547, 24.087], [5.584, 7.764, 19.101], [0.335, 0.808, 19.045], [5.105, 0.797, 24.518], [2.923, 2.6, 20.411], [7.912, 0.799, 24.451], [10.352, 0.797, 24.515], [0.32, 7.898, 19.071], [9.385, 7.965, 20.594], [7.915, 4.3, 24.464], [6.74, 6.033, 19.186], [6.535, 0.798, 22.986], [7.946, 2.555, 22.503], [8.162, 9.63, 20.395], [0.175, 6.049, 22.702], [10.357, 4.296, 24.517], [1.51, 0.805, 20.833], [1.289, 0.798, 22.993], [9.204, 6.045, 24.089], [6.889, 9.4, 18.777], [3.465, 3.234, 15.084], [6.538, 7.798, 22.985], [4.208, 6.083, 18.597], [2.959, 6.053, 20.467], [4.476, 5.962, 15.897], [1.28, 1.073, 16.794], [2.697, 2.544, 22.512], [8.3, 6.186, 20.397], [5.42, 2.548, 22.698], [8.144, 2.535, 20.411], [9.18, 4.333, 20.436], [7.937, 3.036, 17.03], [9.747, 6.222, 15.156], [1.839, 6.0, 15.009], [9.313, 4.274, 16.372], [0.185, 4.346, 18.657], [9.356, 2.312, 18.506], [6.725, 6.562, 12.131], [1.117, 7.651, 16.969], [6.326, 7.445, 17.017], [2.532, 9.659, 16.48], [4.14, 9.164, 18.496], [3.994, 0.807, 20.335], [7.981, 9.478, 16.672], [1.583, 9.633, 18.868], [7.41, 1.185, 16.573], [5.426, 0.82, 18.494], [2.033, 4.422, 17.101], [3.431, 5.038, 14.4], [3.444, 8.603, 14.594], [6.406, 4.58, 16.966], [1.677, 6.264, 18.926]]}, "structure_after_r2SCAN": {"cell_angstrom": [10.5, 10.5, 30.0], "elements": "O O O O O O O O Si O Si O O O Si O Si O O Si O Si O O Si Si Si O O O Si O O O Si O Si O O O Si O O O O O O O O Si Si Si Si O Si O O O O Si O O Si O Si O Si O O O Si Si Hf O O Hf Hf O O O O Hf O O O O O Hf O Hf O O O O Hf O O Hf O Hf O Hf O O O O O O Hf O O O O Hf Hf Hf O Hf O O Hf O O O Hf O Hf O O O Hf Hf O O Hf O Hf O O O Hf O Hf O Sn La O O La O La O O La O O La O O La O Sn O O O", "tags": "001010101101101100101000000111100101010101101000101000101111001110101011212122221212212111121121211212122211222212112122112122122122112111121211111111111111111111111", "positions_angstrom": [[5.346, 7.885, 5.8], [6.791, 5.822, 6.201], [6.754, 10.252, 10.718], [0.037, 2.566, 7.016], [6.858, 6.669, 14.597], [3.437, 4.273, 8.435], [8.334, 3.606, 12.191], [1.665, 0.792, 6.048], [2.352, 8.585, 10.476], [7.236, 2.135, 10.313], [1.586, 2.216, 6.81], [7.168, 4.764, 10.172], [10.021, 10.127, 12.534], [2.336, 8.826, 7.547], [7.749, 0.677, 9.831], [1.769, 3.511, 10.22], [7.77, 0.373, 6.649], [4.191, 5.452, 6.177], [5.632, 3.542, 11.913], [1.474, 7.513, 8.023], [5.246, 8.971, 12.58], [8.383, 5.905, 6.47], [7.542, 0.557, 8.245], [5.347, 9.317, 7.997], [9.937, 8.491, 6.26], [5.214, 8.133, 9.111], [2.143, 9.734, 6.186], [0.54, 3.949, 12.464], [2.557, 8.477, 12.078], [3.843, 8.673, 9.876], [0.103, 0.164, 11.128], [5.153, 6.782, 8.196], [8.458, 3.424, 8.336], [3.034, 2.85, 12.38], [2.932, 2.97, 9.25], [1.22, 9.774, 10.356], [5.375, 6.476, 6.599], [7.347, 10.524, 13.269], [8.534, 5.994, 8.096], [8.21, 8.277, 12.312], [9.028, 3.075, 6.838], [5.03, 1.033, 12.306], [9.699, 4.873, 10.325], [8.937, 9.77, 6.35], [9.317, 5.901, 12.828], [9.098, 7.178, 5.724], [3.725, 9.862, 5.745], [1.899, 6.135, 7.243], [9.328, 0.468, 10.159], [8.52, 4.809, 9.206], [6.103, 10.308, 12.203], [2.922, 4.879, 7.004], [5.168, 9.394, 6.368], [10.449, 7.977, 7.715], [5.986, 6.673, 15.948], [0.84, 8.941, 5.481], [6.269, 7.728, 10.213], [0.875, 1.501, 11.588], [3.979, 8.512, 20.388], [1.541, 2.935, 11.706], [6.382, 10.398, 5.935], [2.355, 1.893, 8.197], [8.676, 9.494, 13.19], [4.128, 2.296, 10.116], [7.086, 3.451, 11.168], [8.192, 1.866, 6.141], [3.793, 8.352, 13.137], [2.261, 3.598, 6.213], [1.683, 7.346, 9.627], [8.988, 4.465, 5.986], [9.633, 4.62, 11.964], [4.45, 2.405, 11.707], [3.798, 3.306, 23.845], [9.311, 7.154, 18.395], [2.509, 5.059, 24.215], [2.5, 6.96, 16.848], [1.133, 5.058, 22.745], [0.011, 10.308, 22.448], [7.79, 6.801, 22.254], [7.785, 10.303, 22.254], [3.779, 1.604, 16.483], [3.795, 10.306, 23.846], [9.384, 10.323, 18.234], [5.264, 6.807, 22.447], [4.949, 8.556, 24.266], [6.524, 4.844, 20.641], [2.537, 10.306, 22.262], [2.548, 3.146, 16.74], [9.056, 9.104, 14.72], [5.404, 5.105, 18.936], [3.953, 5.095, 20.381], [7.755, 8.555, 24.206], [6.701, 1.558, 20.54], [4.189, 6.711, 12.977], [1.132, 8.559, 22.747], [6.665, 8.654, 20.59], [2.504, 1.556, 24.216], [2.816, 10.266, 20.126], [1.392, 8.604, 20.581], [3.801, 6.806, 23.843], [9.232, 1.527, 20.28], [6.384, 5.058, 22.74], [3.953, 3.646, 18.287], [10.195, 8.559, 24.27], [4.951, 5.057, 24.267], [2.507, 8.559, 24.218], [1.469, 3.15, 18.639], [1.444, 5.061, 20.587], [9.043, 10.306, 23.838], [2.54, 6.81, 22.261], [0.013, 3.309, 22.449], [5.259, 10.309, 22.45], [6.71, 3.514, 18.546], [9.045, 3.308, 23.838], [5.411, 8.494, 18.857], [0.175, 1.529, 18.8], [4.947, 1.558, 24.269], [2.774, 3.345, 20.177], [7.754, 1.559, 24.203], [10.194, 1.557, 24.267], [0.158, 8.631, 18.842], [9.231, 8.71, 20.362], [7.756, 5.06, 24.216], [6.566, 6.772, 18.956], [6.376, 1.558, 22.737], [7.787, 3.315, 22.254], [7.999, 10.371, 20.148], [0.016, 6.809, 22.454], [10.198, 5.056, 24.269], [1.351, 1.54, 20.582], [1.13, 1.558, 22.745], [9.045, 6.805, 23.84], [6.722, 10.112, 18.51], [3.232, 3.738, 14.873], [6.379, 8.558, 22.737], [4.048, 6.812, 18.361], [2.81, 6.793, 20.231], [4.317, 6.487, 15.726], [1.055, 1.761, 16.614], [2.539, 3.304, 22.263], [8.132, 6.937, 20.155], [5.261, 3.309, 22.449], [7.988, 3.264, 20.179], [9.004, 5.081, 20.204], [7.801, 3.7, 16.819], [9.785, 6.746, 14.93], [1.686, 6.615, 14.731], [9.189, 4.911, 16.167], [0.037, 5.09, 18.477], [9.194, 3.044, 18.284], [6.712, 6.709, 12.166], [0.998, 8.345, 16.701], [6.137, 8.109, 16.738], [2.355, 10.348, 16.232], [3.965, 9.881, 18.246], [3.825, 1.544, 20.089], [7.806, 10.139, 16.425], [1.417, 10.351, 18.617], [7.246, 1.88, 16.319], [5.264, 1.543, 18.26], [1.881, 5.141, 16.848], [3.242, 5.538, 14.277], [3.42, 8.964, 14.548], [6.302, 5.259, 16.785], [1.527, 7.006, 18.683]]}, "run_times": ["melt and quench of 2 cells with the learned potential PET-MAD, 64 runs (165 atoms): 2,073 to 5,273 s each on 4 vCPUs (AMD EPYC, Intel Xeon).", "r²SCAN relaxation, 128 runs (165 atoms): 131 to 2,076 s each on 16 vCPUs (AMD EPYC, Intel Xeon).", "HSE06 single point, 4 runs (165 atoms): 405 to 463 s each on 16 vCPUs (AMD EPYC)."]}